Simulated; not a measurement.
{"subject": "Diffusion of one Co adatom on Si(111), with one H on each top Si atom", "series": ["Adatoms on Si(111), with one H on each top Si atom, in which the adatom changes"], "substrate": "The cell has H₁₈Si₅₄ and one adatom, in 11.53 × 11.53 Å at 120°, and is 25.5 Å high. The slab was cut from the bulk crystal, with 3 bilayers and an H-capped back. The lowest bilayer and its H are held. Its lattice constants are r²SCAN+rVV10's. The clean slab was relaxed in each semilocal method, also from one random shake, which found nothing lower by over 0.02 eV.", "method": {"r²SCAN+rVV10": "Plane-wave PAW in the DFT code, with a cutoff of 510 eV (the middle of a smooth one), 2 × 2 k-points centred on Γ, Gaussian smearing of 0.01 eV extrapolated to zero, and a dipole correction. Spin is collinear, with a free moment. Each site and saddle is converged to 0.03 eV/Å on DFT's own forces, and each saddle's DFT curvature along its path is negative or nearly zero, unless a doubt says otherwise. Forces had an SCF tolerance of 1e-6 eV an atom, which is looser than the default. Each energy had the default, and the program's search for lower electronic states.", "rev-vdW-DF2": "Converged in the same way in the same cell, with a cutoff of 510 eV. Its points began at r²SCAN+rVV10's, and it had no search of its own for other sites or paths.", "PBEsol": "Converged in the same way in the same cell, with a cutoff of 510 eV. Its points began at r²SCAN+rVV10's, and it had no search of its own for other sites or paths.", "HSE06+D3(BJ)": "Single points on r²SCAN+rVV10's structures, at 510 eV, with the search for lower electronic states. D3 has its published weights, under which its coefficients can jump along a path, so the barriers are HSE06's without it. Only each route's highest saddle was repeated.", "search": "The learned potential PET-OMat-S v1.0.0, corrected to this case's 73 r²SCAN+rVV10 points, proposed the structures. From 8 unlike places it found 3 sites and traced 6 paths between sites. Exchange with the surface's atoms isn't covered. Every energy here is DFT's, but which sites a saddle joins, and the stability of each point in other directions, rest on that corrected potential. Routes that stop at a minimum beneath the surface weren't sought.", "left_out": "The energies have no zero-point or thermal part, and no spin–orbit coupling. The cell is neutral, and the surface has no defects but those named."}, "known_errors": ["Against 87 measured barriers on flat faces, mostly of metals, r²SCAN+rVV10's median error is 26% (0.08 eV), more often too high than too low, which misses our mark of 20%. Between cases that share an adatom or a substrate and differ by over 0.1 eV, it has the right order in 169 of 186 pairs, with a mean error of 47% of the mean difference. The measurements have errors too, and those of different laboratories sometimes differ severalfold. Only 9 of them aren't on metals (Ge(001), Si(001), TiO2(110), graphene), and there the median error is 31% (0.09 eV), or 26% in PBEsol.", "Against 26 measured adsorption energies of metal atoms, nearly all on metals, r²SCAN+rVV10's median error is 26% (0.53 eV; always guessing the measured median gives 15%), and it binds too strongly in 21. That misses our mark of 10%.", "A harder search from other starts, begun on another potential, was made for 19 random cases of this sort (4 slower ones, on the less symmetric faces above all, had not ended, and may do worse). It changed 1 of 18 barriers by over 0.03 eV (+0.12 eV), and 3 more had a value in only one of the searches. Rearranged structures are only met by chance, and it met one over 0.1 eV below the usual search's lowest in 4 of those cases. In one its lowest site was 0.1 eV (3%) lower.", "Thicker or wider slabs of this sort weren't tried with an adatom."], "meanings": "An adsorption energy is from the clean slab and the free atom, and is negative where the atom binds. A barrier for hopping is the highest saddle on the lowest route that was found from the adatom's lowest site to a copy of it, less that site's energy. A structure counts as rearranged, and not as a site, if an atom of the slab has left its place, or if the adatom lies over 2 Å below where it would touch the slab from above (by covalent radii). Hydrogen isn't counted in that height, and at a site the hydrogens may have turned, and one may have left its atom, by up to 4.2 Å.", "doubts": ["Some of these results are doubtful; see the notes after them."], "energies_eV": {"adsorption energy": {"r²SCAN+rVV10": -3.112, "rev-vdW-DF2": -3.482, "PBEsol": -4.463, "HSE06+D3(BJ)": -2.126}, "adsorption energy in a structure with a surface bond to H opened": {"r²SCAN+rVV10": -1.963}, "adsorption energy in the rearranged structure": {"r²SCAN+rVV10": -3.248}}, "not_found": ["The barrier for hopping in the easiest direction isn't given in r²SCAN+rVV10, rev-vdW-DF2, PBEsol and HSE06, as r²SCAN+rVV10's lowest route climbs out of the top bilayer, in which the atom lies. That route's top lies 0.95, 1.00, 1.10 and 0.85 eV above the site."], "agreement_between_methods": ["The adsorption energy spans 2.337 eV among these 4 methods, or 71% of their mean size.", "They agree on the sign of each energy that more than one of them gives."], "sites_and_saddles_in_r²SCAN+rVV10": {"lowest site": {"nearest_neighbours_A": "3 Si at 2.31, 3 Si at 2.33", "height_over_the_clean_slab's_outermost_atom_A": -1.83, "most_displaced_atom_of_the_slab": "H, by 0.21 Å", "adatom's_Hirshfeld_moment_muB": 1.1, "cell's_moment_muB": 1.0, "highest_filled_and_lowest_empty_level_at_the_sampled_k_points_from_the_vacuum_eV": {"r²SCAN+rVV10": [-4.37, -3.78], "HSE06+D3(BJ)": [-4.57, -3.42]}, "atoms_around_the_adatom_A": "Co 0.00 0.00 0.00; Si -1.97 -1.14 -0.39; Si 0.00 2.28 -0.39; Si 1.98 -1.14 -0.39; Si -1.99 1.15 0.38; Si 0.00 -2.30 0.38; Si 1.99 1.15 0.38; H 0.00 -2.42 1.87; H -2.10 1.21 1.87; H 2.10 1.21 1.87; Si 0.00 0.00 -3.54; Si 0.00 2.23 -2.75; Si -1.93 -1.12 -2.75; Si 1.93 -1.12 -2.76"}, "saddle of the hop, whose barrier isn't given": {"nearest_neighbours_A": "1 H at 1.67, 1 H at 1.76, 1 Si at 2.16, 1 Si at 2.23, 1 Si at 2.30", "height_over_the_clean_slab's_outermost_atom_A": -0.7, "most_displaced_atom_of_the_slab": "H, by 0.45 Å", "adatom's_Hirshfeld_moment_muB": 1.06, "cell's_moment_muB": 1.0, "highest_filled_and_lowest_empty_level_at_the_sampled_k_points_from_the_vacuum_eV": {"r²SCAN+rVV10": [-4.4, -3.78], "HSE06+D3(BJ)": [-4.73, -3.55]}, "adatom's_rough_share_of_the_motion_along_the_path": 0.89, "atoms_around_the_adatom_A": "Co 0.00 0.00 0.00; H -1.00 1.14 0.71; H 0.60 -1.52 0.68; Si -1.37 1.40 -0.90; Si 0.66 -1.93 -0.90; Si -1.34 -0.86 -1.66; Si 2.51 1.31 -0.79; H 2.54 1.32 0.71; Si 0.61 2.45 -1.58; Si 2.61 -0.89 -1.60; H -3.17 -1.95 0.67; Si -3.21 -1.97 -0.82"}, "rearranged structure": {"energy_over_the_lowest_site_eV": -0.135, "place": "beneath the surface", "nearest_neighbours_A": "2 Si at 2.31, 1 Si at 2.44, 1 Si at 2.46, 1 Si at 2.50, 1 Si at 2.68, 1 Si at 2.69, 2 Si at 2.72", "height_over_the_clean_slab's_outermost_atom_A": -4.02, "most_displaced_atom_of_the_slab": "Si, by 0.11 Å", "adatom's_Hirshfeld_moment_muB": 0.98, "cell's_moment_muB": 1.0, "highest_filled_and_lowest_empty_level_at_the_sampled_k_points_from_the_vacuum_eV": {"r²SCAN+rVV10": [-4.34, -3.86]}, "atoms_around_the_adatom_A": "Co 0.00 0.00 0.00; Si -0.15 -2.21 -0.64; Si 1.84 1.24 -0.65; Si -2.06 1.19 -0.53; Si 1.76 -1.02 -1.38; Si -0.21 0.12 2.49; Si -2.07 -1.03 -1.37; Si -0.14 2.31 -1.37; Si 1.73 1.22 1.71; Si -0.19 -2.11 1.71; Si -2.15 1.24 1.83; H -0.09 0.05 3.98"}, "structure with a surface bond to H opened": {"found": "Apart from the search, by a relaxation that began with the atom inside such a bond. Here one Si–H bond has gone from 1.50 to 3.51 Å, with that H 1.56 Å from the adatom.", "nearest_neighbours_A": "1 H at 1.56, 2 H at 1.88, 1 Si at 2.40, 1 Si at 2.49, 2 Si at 2.74", "height_over_the_clean_slab's_outermost_atom_A": 0.0, "most_displaced_atom_of_the_slab": "H, by 2.55 Å, with its neighbours 1 Co at 1.56 Å", "adatom's_Hirshfeld_moment_muB": 2.25, "atoms_around_the_adatom_A": "Co 0.00 0.00 0.00; H 0.03 -0.02 1.55; H -1.69 -0.81 -0.08; H -0.15 1.87 -0.08; Si 1.71 -0.99 -1.37; Si -0.09 0.05 -2.49; Si -1.99 -0.98 -1.60; Si -0.15 2.22 -1.60"}}, "clean_surface": {"band_edges_on_a_Γ_centred_3x3_mesh_from_the_vacuum_eV": {"r²SCAN+rVV10": [-4.92, -3.63], "HSE06+D3(BJ)": [-5.15, -3.44]}, "the_same_at_the_k_points_of_the_adatom's_runs,_which_can_miss_the_edges": {"r²SCAN+rVV10": [-4.92, -3.63], "HSE06+D3(BJ)": [-5.15, -3.44]}}, "free_atom": {"moment_muB": {"r²SCAN+rVV10": 3.0, "rev-vdW-DF2": 3.0, "PBEsol": 3.0, "HSE06+D3(BJ)": 3.0}}, "notes_on_the_results": {"doubts": ["The search's lowest site opens no bond of the surface's caps. A separate start, with the atom inside one of the surface's bonds to H, ended with one Si–H bond open, 1.15 eV higher in r²SCAN+rVV10. That is only a local minimum, and other such structures, which can be far lower, weren't sought.", "The search met a structure in which the atom has gone beneath the surface, or displaced or reacted with its atoms, and which is 0.14 eV lower in r²SCAN+rVV10. So any barriers are those of a metastable adatom, and the barrier to that structure, which wasn't calculated, may be lower.", "In r²SCAN+rVV10 a path between sites that is lower than the hop leads down into a rearranged structure, on the corrected potential. It wasn't counted as a hop, so the atom may well sink or react before it hops, and no rates are given.", "At the lowest site the atom lies within the top layers, with six or more of their atoms around it, so it is no ordinary adatom."]}, "run_times": ["r²SCAN+rVV10 relaxation of a clean slab (72 atoms): 49 s on 16 vCPUs (AMD EPYC).", "search for sites and paths on the learned potential PET-OMat-S v1.0.0 (73 atoms): 138 s on 8 vCPUs (Intel Xeon).", "r²SCAN+rVV10 single points that steer the search in the DFT code, 14 runs (73 atoms): 40 to 148 s each on 16 vCPUs (AMD EPYC).", "search for sites and paths on the learned potential PET-OMat-S v1.0.0, corrected to the DFT points so far, 11 runs (73 atoms): 102 to 828 s each on 8 vCPUs (AMD EPYC, Intel Xeon).", "r²SCAN+rVV10 points that settle a minimum, and its search for lower states, in the DFT code, 3 runs (73 atoms): 180 to 315 s each on 16 vCPUs (AMD EPYC).", "r²SCAN+rVV10 points that settle a saddle, and its search for lower states, in the DFT code, 5 runs (73 atoms): 111 to 510 s each on 16 vCPUs (AMD EPYC).", "r²SCAN+rVV10 single point of a clean slab, with the search for lower states, in the DFT code (72 atoms): 60 s on 16 vCPUs (AMD EPYC).", "r²SCAN+rVV10 states of a free atom in the DFT code (1 atoms): 152 s on 8 vCPUs (AMD EPYC).", "r²SCAN+rVV10 single point of a clean slab, for its band edges, in the DFT code (72 atoms): 6 s on one H200.", "r²SCAN+rVV10 points that settle a minimum, and its search for lower states, in the DFT code, 2 runs (73 atoms): 53 to 60 s each on one H100.", "rev-vdW-DF2 relaxation of a clean slab, 2 runs (72 atoms): 23 to 64 s each on 16 vCPUs (AMD EPYC).", "rev-vdW-DF2 points that settle a minimum, and its search for lower states, in the DFT code (73 atoms): 88 s on one H100.", "PBEsol relaxation of a clean slab, 2 runs (72 atoms): 12 to 44 s each on 16 vCPUs (AMD EPYC).", "PBEsol points that settle a minimum, and its search for lower states, in the DFT code (73 atoms): 46 s on one H100.", "r²SCAN+rVV10 single points for the adatom's vibrations in the DFT code, 2 runs (73 atoms): 98 to 165 s each on 16 vCPUs (AMD EPYC).", "rev-vdW-DF2 single point of a clean slab, with the search for lower states, in the DFT code (72 atoms): 39 s on 16 vCPUs (AMD EPYC).", "rev-vdW-DF2 states of a free atom in the DFT code (1 atoms): 67 s on 8 vCPUs (AMD EPYC).", "rev-vdW-DF2 points that settle a minimum, and its search for lower states, in the DFT code (73 atoms): 350 s on 16 vCPUs (AMD EPYC).", "rev-vdW-DF2 points that settle a saddle, and its search for lower states, in the DFT code (73 atoms): 180 s on 16 vCPUs (AMD EPYC).", "PBEsol single point of a clean slab, with the search for lower states, in the DFT code (72 atoms): 54 s on 16 vCPUs (AMD EPYC).", "PBEsol states of a free atom in the DFT code (1 atoms): 52 s on 8 vCPUs (AMD EPYC).", "PBEsol points that settle a minimum, and its search for lower states, in the DFT code (73 atoms): 176 s on 16 vCPUs (AMD EPYC).", "PBEsol points that settle a saddle, and its search for lower states, in the DFT code (73 atoms): 154 s on 16 vCPUs (AMD EPYC).", "HSE06+D3(BJ) single point of a clean slab, with the search for lower states, in the DFT code (72 atoms): 23 s on one H100.", "HSE06+D3(BJ) states of a free atom in the DFT code (1 atoms): 136 s on 8 vCPUs (AMD EPYC).", "HSE06+D3(BJ) single point of a clean slab, for its band edges, in the DFT code (72 atoms): 10 s on one H100.", "HSE06+D3(BJ) single points, with the search for lower states, in the DFT code (73 atoms): 60 s on one H100."]}